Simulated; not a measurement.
{"formula": "K2AcNpSe4", "space_group": "P2/m", "property": "magnetic ground state among collinear orders", "method": {"name": "r²SCAN+rVV10", "program": "dft", "known_error": "On compounds of Ce, Yb and the actinides in our tests, it told rightly whether a magnet has a net moment or is an antiferromagnet in 29 of 41, and gave moments to 30 of 43 that have no magnetic order."}, "notes": ["The moments are spins alone, and a site's is that within a sphere whose radius is about 0.4 of its atom's shortest bond.", "The values with spin–orbit coupling rest on a further run, with no atom moved and the spins started along c. All the others leave it out. A small change in an actinide's spin doesn't show that the coupling matters little.", "A partly filled 5f shell has several states in r²SCAN, and a calculation can end in one that is up to 0.1 eV per atom above the lowest, with another gap and another ranking of the magnetic orders.", "The moments on neptunium are the spins alone, without the orbital moment, which opposes the spin and is usually as large or larger. The real moments on neptunium, and their order, may be quite different, or they may vanish.", "r²SCAN puts the filled 5f levels of neptunium too high and the empty ones too low, so the real gap may be much wider than r²SCAN's.", "With spin–orbit coupling a gap in r²SCAN+rVV10 is usually too narrow, so it needn't be nearer the real one than the gap without."], "caution": "Some of these results are doubtful; see the notes after them.", "structure": {"cell": {"a": 7.687, "b": 4.434, "c": 7.969, "beta": 108.7}, "sites": [["K", "1a", 0, 0, 0], ["K", "1e", 0.5, 0.5, 0], ["Ac", "1f", 0, 0.5, 0.5], ["Np", "1g", 0.5, 0, 0.5], ["Se", "2m", 0.2515, 0, 0.7202], ["Se", "2n", 0.273, 0.5, 0.2866]], "relaxed_in": "r²SCAN+rVV10", "starting_structure": "a calculated one from the Alexandria database"}, "values": {"magnetic_order": "antiferromagnetic", "kind_of_order_is_decided_in_this_method": false, "net_moment_μB_per_formula_unit": 0.0, "site_moments_μB": {"Np": [3.75, -3.75]}, "with_spin_orbit": {"sizes_of_spin_moments_μB": {"Np": 3.63}}, "without_it_on_the_same_k_points": {"sizes_of_spin_moments_μB": {"Np": 3.75}}, "list_of_orders": [{"order": "the ground state's order (spins opposed in none of the Np–Np pairs at 4.43 Å, all at 7.69 Å and none at 7.97 Å)", "energy_meV_per_magnetic_atom": -3.1}, {"order": "spins opposed in none of the Np–Np pairs at 4.43 Å, none at 7.69 Å and all at 7.97 Å", "energy_meV_per_magnetic_atom": -2.2}, {"order": "spins opposed in none of the Np–Np pairs at 4.43 Å, all at 7.69 Å and all at 7.97 Å", "energy_meV_per_magnetic_atom": -0.1}, {"order": "parallel spins", "energy_meV_per_magnetic_atom": 0}, {"order": "spins opposed in all of the Np–Np pairs at 4.43 Å, all at 7.69 Å and all at 7.97 Å", "energy_meV_per_magnetic_atom": 1.4}]}, "ground_state": {"method": "r²SCAN+rVV10", "program": "dft", "energy_above_hull_meV_per_atom": 9}, "notes_on_the_results": {"notes": ["By their coarse meshes of k-points, the list's energies can be several meV off.", "The magnetic order is undecided, since the lowest states are too close to rank with confidence. One of them has a net moment of 4.0 μB per formula unit, and the values are for another. Spins are parallel out to 4.43 Å, and opposed in all of the Np–Np pairs at 7.69 Å and in none at 7.97 Å. The spins form alternating (100) layers, 7.3 Å apart.", "This is the lowest state found from eight collinear starts. The list's distances and energies, per Np, are from rougher runs with fewer k-points, on the structure relaxed from parallel spins. With the full k-points, and relaxed only where that promised a gain, this state lies 0.4 meV per Np below parallel spins. Relaxing this order promised next to no gain, so its structure is the one to which the parallel start relaxed. The gap depends on the order: in r²SCAN+rVV10 and on the same k-points, another state, with a net moment of 4.0 μB per formula unit, has a gap that is 0.16 eV narrower. The list leaves out further states, from +2.8 up."]}}